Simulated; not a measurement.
{"formula": "LaMg8Zn4", "space_group": "I4/mmm", "property": "electric field gradients and quadrupole couplings", "method": {"name": "r²SCAN", "program": "dft", "known_error": "In our tests on 74 crystals, 83 quadrupole couplings of various elements lay typically 10% from the measured ones, and within 25% four times in five, though small ones can be far off."}, "caution": "Some of these results are doubtful; see the notes after them.", "values": {"sites": null}, "structure": {"cell": {"a": 9.772, "c": 5.535}, "sites": [["La", "2a", 0, 0, 0], ["Mg", "8i", 0.3478, 0, 0], ["Mg", "8j", 0.2835, 0.5, 0], ["Zn", "8f", 0.25, 0.25, 0.25]], "relaxed_in": "r²SCAN", "starting_structure": "a calculated one from the Alexandria database"}, "ground_state": {"method": "r²SCAN", "program": "dft", "energy_above_hull_meV_per_atom": 0, "magnetic_order": "none"}, "notes_on_the_results": {"notes": ["The gradients are for atoms at rest. Vzz is the tensor's principal value of largest size, in 10²¹ V/m², and η its asymmetry. C_Q is the size of eQVzz/h, for ¹³⁹La, which has spin 7/2 and Q = +206 mb (Stone, IAEA, INDC(NDS)-0833, 2021). A site's number counts its element's sites in the structure's order. None is given as a value, since a gradient at La didn't settle.", "The gradient at La didn't settle, since its Vzz of about −1.01 changes by 0.81 on a coarser mesh of k-points.", "Vzz at other sites: Mg1 −0.25 (with η = 0.92, so of unsure sign), Mg2 +0.71, Zn −1.93. Vzz at Zn is unsure, since it changes much with the k-points.", "At another element's site that isn't called unsure, a coarser mesh of k-points may change the gradient by up to a quarter, or by 0.04 × 10²¹ V/m² where it is small."]}, "run_times": {"this_property": ["r²SCAN single point with electric field gradients (13 atoms, 768 k-points): 11 s on 16 vCPUs (AMD EPYC).", "r²SCAN single point with electric field gradients (13 atoms, 360 k-points): 26 s on 4 vCPUs (AMD EPYC).", "Together these used 4.7 vCPU-minutes."]}}